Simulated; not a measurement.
{"formula": "K2NaIrF6", "space_group": "I4/m", "property": "electric field gradients and quadrupole couplings", "method": {"name": "r²SCAN", "program": "dft", "known_error": "These runs use's own PAW data, which differ from the ground state's."}, "notes": ["The gradients are for atoms at rest. Vzz is the tensor's principal value of largest size. A coupling is the size of eQVzz/h, for the isotope's tabulated quadrupole moment Q (Stone, IAEA, INDC(NDS)-0833, 2021). A site's number counts its element's sites in the structure's order.", "Spin–orbit coupling is left out, which can move the gradients at and beside Ir. In our tests it moved some heavy elements' by next to nothing, and Bi's in Bi₂Se₃ by over half.", "The remaining notes are on the crystal's structure and ground state.", "In our tests on compounds of Rh, Ir, Pd, Pt or Au with oxygen or a halogen, the gap in r²SCAN was typically 30 to 50% narrower than HSE06's, which may itself be too wide.", "With spin–orbit coupling a gap in r²SCAN is usually too narrow, so it needn't be nearer the real one than the gap without."], "values": {"sites": {"K": {"Vzz_1e21_V_per_m2": -0.93, "asymmetry": 0.0, "isotope": "39K", "quadrupole_coupling_size_MHz": 1.36, "highest_NQR_line_MHz": 0.679}, "Na": {"Vzz_1e21_V_per_m2": 0.152, "asymmetry": 0.0, "isotope": "23Na", "quadrupole_coupling_size_MHz": 0.383, "highest_NQR_line_MHz": 0.192}, "Ir": {"Vzz_1e21_V_per_m2": 0.9, "asymmetry": 0.0, "Vzz_axis": "along c (towards a neighbouring F)", "isotope": "191Ir", "quadrupole_coupling_size_MHz": 17.8, "highest_NQR_line_MHz": 8.92}, "F1": {"Vzz_1e21_V_per_m2": 14.3, "asymmetry": 0.0}, "F2": {"Vzz_1e21_V_per_m2": 14.5, "asymmetry": 0.02}}}, "structure": {"cell": {"a": 5.887, "c": 8.456}, "sites": [["K", "4d", 0, 0.5, 0.25], ["Na", "2a", 0, 0, 0], ["Ir", "2b", 0, 0, 0.5], ["F", "4e", 0, 0, 0.2619], ["F", "8h", 0.2222, 0.3012, 0]], "relaxed_in": "r²SCAN", "starting_structure": "a calculated one from the Open Quantum Materials Database"}, "ground_state": {"method": "r²SCAN", "program": "dft", "energy_above_hull_meV_per_atom": 0, "magnetic_order": "none"}, "notes_on_the_results": {"notes": ["By Löwdin's projections in the DFT code, Ir's d orbitals hold 7.17 electrons, and dxy + dx²−y² − (dxz + dyz)/2 − dz² is 0.00, with z along the axis of Vzz. These counts move charge from anions to cations, so they compare only between sites with like neighbours, and to about 0.03 electron. A positive imbalance makes Vzz more positive, but uneven p orbitals, which aren't counted, often outweigh it.", "The gradient at Ir is less sure than the known error says."]}, "run_times": {"this_property": ["r²SCAN single point with electric field gradients (10 atoms, 245 k-points): 12 s on 4 vCPUs (Intel Xeon).", "r²SCAN single point (10 atoms, 245 k-points): 18 s on 4 vCPUs (Intel Xeon).", "Together these used 2.0 vCPU-minutes."]}}